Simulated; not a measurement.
{"formula": "NiPd4Zn3", "space_group": "P4/mmm", "property": "plasma frequency and Fermi velocity", "method": {"name": "r²SCAN", "program": "The DFT code and BoltzTraP2 26.3.1", "known_error": "In our tests on 28 metals, its plasma frequencies missed the measured ones by 13% in the median and were mostly too high, most of all in the magnets Fe and FeSn, at 1.7 and 2.6 times the measured."}, "notes": ["BoltzTraP2 interpolated the bands from 432 irreducible k-points. The sums over the Fermi surface are at 300 K, without spin–orbit coupling. The plasma frequency is Drude's, unscreened. All electrons are taken to have one mean free path λ, which isn't calculated. Correlations that make electrons heavier are left out.", "These are the figures of the magnetic order that is given, and can change much with that order.", "The remaining notes are on the crystal's structure and ground state.", "r²SCAN can give a metal moments that are too large, or that the real one lacks, and can choose the wrong order."], "values": {"plasma_frequency_eV": 4.66, "rms_fermi_velocity_1e5_m_per_s": 4.75, "resistivity_times_mean_free_path_1e-16_ohm_m2": 13.5, "lowest_plasma_frequency_eV": 4.46, "highest_plasma_frequency_eV": 4.75, "resistivity_times_mean_free_path_along_best_axis_1e-16_ohm_m2": 12.9, "resistivity_times_mean_free_path_along_worst_axis_1e-16_ohm_m2": 14.9, "spin_polarisation_of_current_percent": 43}, "structure": {"cell": {"a": 4.313, "c": 5.856}, "sites": [["Ni", "1a", 0, 0, 0], ["Pd", "4i", 0, 0.5, 0.248], ["Zn", "1b", 0, 0, 0.5], ["Zn", "1c", 0.5, 0.5, 0], ["Zn", "1d", 0.5, 0.5, 0.5]], "relaxed_in": "r²SCAN", "starting_structure": "a calculated one from the Alexandria database"}, "ground_state": {"method": "r²SCAN", "program": "dft", "energy_above_hull_meV_per_atom": 37, "magnetic_order": "ferromagnetic"}, "notes_on_the_results": {"notes": ["The plasma frequency is 4.75 eV in the ab plane and 4.46 along c, with a root mean square of 4.66.", "The resistivity times λ is 12.9 × 10⁻¹⁶ Ω m² in the ab plane and 14.9 along c, with a harmonic mean of 13.5.", "The mean plasma frequency is 3.93 eV for the majority spin and 2.49 eV for the minority spin, which add in squares. In these sums the two spins have 0.15 and 0.35 states per eV and atom, with root-mean-square velocities of 7.33 and 3.04 × 10⁵ m/s. With one relaxation time, the current's spin polarisation is 43%, in favour of the majority spin."]}, "run_times": {"this_property": ["r²SCAN single point with band energies, 5 runs (8 atoms, 768 k-points, spin-polarised): from 13 s (bands at 75 k-points) to 24 s (bands at 320 k-points) on 16 vCPUs (AMD EPYC), summing to 90 s.", "BoltzTraP2, band interpolation and Boltzmann transport, 3 runs (8 atoms, 15 bands): from 16 s (432 irreducible k-points) to 21 s (75 irreducible k-points) on 4 vCPUs (AMD EPYC), summing to 56 s.", "Together these used 28 vCPU-minutes."]}}